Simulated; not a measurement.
{"formula": "AuSe2O5", "space_group": "C2/c", "property": "Mössbauer parameters", "of": {"nucleus": "197Au"}, "method": {"name": "r²SCAN+rVV10", "program": "dft", "known_error": "Those of linear gold(I) were 11 to 38% too small, and those of square-planar gold(III) up to 1.9 mm/s off, most of all where the measured one is near zero. These runs use the DFT code's usual PAW data, as the ground state did."}, "notes": ["The hyperfine field rests on the calculated magnetic order, leaves out its orbital and dipolar parts, which can be as large, and isn't given as a value. It has hardly been tested at this nucleus, and may be several times off.", "Spin–orbit coupling is left out, which can move the gradients at and beside Au. In our tests it moved some heavy elements' by next to nothing, and Bi's in Bi₂Se₃ by over half.", "The gradients are those of the magnetic state, whose order, uneven filling of the orbitals or slight distortion can give a site a gradient or an asymmetry that the structure's symmetry forbids.", "The line was fitted to shifts from −1.47 to +2.45 mm/s, so one outside that range may be further off.", "The remaining notes are on the crystal's structure and ground state.", "Without a U, the gap in r²SCAN+rVV10 of a compound with moments on an open d shell can be several times too narrow.", "r²SCAN+rVV10 can choose the wrong magnetic order, or give one to a crystal that really has none."], "values": {"sites": {"Au": {"isomer_shift_mm_per_s": null, "quadrupole_splitting_mm_per_s": 2.13, "Vzz_1e21_V_per_m2": 20.1, "asymmetry": 0.12, "Vzz_axis": "at 87° to its shortest bond (to O)", "contact_hyperfine_field_T": null}}}, "structure": {"cell": {"a": 12.244, "b": 5.807, "c": 7.086, "beta": 108.6}, "sites": [["Au", "4a", 0, 0, 0], ["Se", "8f", 0.1417, 0.4188, 0.326], ["O", "4e", 0, 0.5493, 0.25], ["O", "8f", 0.1324, 0.2423, 0.511], ["O", "8f", 0.1332, 0.2438, 0.1329]], "relaxed_in": "r²SCAN+rVV10", "starting_structure": "a guess, made by putting other elements into another crystal's structure, and relaxing or resizing it with learned potentials"}, "ground_state": {"method": "r²SCAN+rVV10", "program": "dft", "energy_above_hull_meV_per_atom": 56, "magnetic_order": "antiferromagnetic"}, "notes_on_the_results": {"notes": ["The parameters are for atoms at rest. Velocities are for the γ ray of 77.3 keV. The splitting has the sign of eQVzz, for the ground level's tabulated quadrupole moment Q of +547 mb (Stone, IAEA, INDC(NDS)-0833, 2021).", "At Au the isomer shift comes out as −3.21 mm/s.", "At Au the calculation gives a contact hyperfine field of size 110.6 T.", "By Löwdin's projections in the DFT code, Au's d orbitals hold 9.33 electrons, and dxy + dx²−y² − (dxz + dyz)/2 − dz² is −0.40, with z along the axis of Vzz. These counts move charge from anions to cations, so they compare only between sites with like neighbours, and to about 0.03 electron. A positive imbalance makes Vzz more positive, but uneven p orbitals, which aren't counted, often outweigh it.", "The isomer shift is against a source in Pt, from the density at the nucleus by a straight line that is fitted to the measured shifts of 12 sites. It misses those by nearly a fifth of their range, so the shift isn't given as a value."]}, "run_times": {"this_property": ["r²SCAN+rVV10 single point with electric field gradients (32 atoms, 105 k-points, spin-polarised): 42 s on 16 vCPUs (Intel Xeon).", "r²SCAN+rVV10 single point (32 atoms, 105 k-points, spin-polarised): 50 s on 16 vCPUs (AMD EPYC).", "Together these used 25 vCPU-minutes."]}}